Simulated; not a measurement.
{"formula": "Na3B20", "space_group": "Cmmm", "property": "shifts of the vibrations at Γ with pressure", "method": {"name": "harmonic modes at Γ, from force constants by perturbation theory in r²SCAN, in cells with 2% less and more volume, with the shape and atoms relaxed", "program": "The DFT code, with our own scripts for the modes and their slopes", "known_error": "In our only test on a metal, Sb, the slope was nearly twice the measured one, while in 14 insulators without moments, half of 62 measured slopes, all under 10 cm⁻¹ per GPa, were met within 0.4."}, "notes": ["A Grüneisen parameter is −d ln ν/d ln V, and a slope is that times the frequency over the bulk modulus, both at zero pressure and 0 K.", "In our tests, two codes' Grüneisen parameters differed by up to 0.15 for lines above 170 cm⁻¹, and mostly by up to 0.4 for those from 90 to 150, and none under 90 was compared. For a line near 90 cm⁻¹ that pressure softens fast, they were −5.9 and −4.4.", "In our tests on 20 non-magnetic metals in r²SCAN, 1.5 times the k-points along each axis changed the highest line's Grüneisen parameter by 3% or less in 18, and by 10 and 14% in the other two.", "The k-points can move a metal's low modes far: in our tests a denser mesh raised one by half in one metal, and made a large imaginary one real in another."], "caution": "Some of these results are doubtful; see the notes after them.", "structure": {"cell": {"a": 5.677, "b": 18.62, "c": 4.128}, "sites": [["Na", "2a", 0, 0, 0], ["Na", "4i", 0, 0.3637, 0], ["B", "4j", 0, 0.2559, 0.5], ["B", "4l", 0, 0.5, 0.2011], ["B", "8n", 0, 0.1741, 0.208], ["B", "8q", 0.15, 0.1153, 0.5], ["B", "8q", 0.1557, 0.453, 0.5], ["B", "8q", 0.2289, 0.2024, 0.5]], "relaxed_in": "r²SCAN", "starting_structure": "a measured one from the Crystallography Open Database"}, "values": {"highest_mode_slope_cm-1_per_GPa": 12.6, "highest_mode_gruneisen_parameter": 1.48, "least_gruneisen_parameter_of_modes_from_50_cm-1": -0.02, "modes": [{"frequency_cm-1": 115, "symmetry": "B2u", "allowed_in": "infrared", "gruneisen_parameter": 2.0, "slope_cm-1_per_GPa": 1.5, "kinetic_energy_and_motion": "Na 93%"}, {"frequency_cm-1": 120, "symmetry": "B1u", "allowed_in": "infrared", "gruneisen_parameter": 2.7, "slope_cm-1_per_GPa": 2.2, "kinetic_energy_and_motion": "Na 92%"}, {"frequency_cm-1": 142, "symmetry": "B1g", "allowed_in": "Raman", "gruneisen_parameter": 1.9, "slope_cm-1_per_GPa": 1.8, "kinetic_energy_and_motion": "Na 99%"}, {"frequency_cm-1": 153, "symmetry": "B3u", "allowed_in": "infrared", "gruneisen_parameter": 1.9, "slope_cm-1_per_GPa": 1.9, "kinetic_energy_and_motion": "Na 96%"}, {"frequency_cm-1": 159, "symmetry": "B3u", "allowed_in": "infrared", "gruneisen_parameter": 2.1, "slope_cm-1_per_GPa": 2.2, "kinetic_energy_and_motion": "Na 78%, B 22%"}, {"frequency_cm-1": 176, "symmetry": "B3g", "allowed_in": "Raman", "gruneisen_parameter": 1.34, "slope_cm-1_per_GPa": 1.6, "kinetic_energy_and_motion": "Na 82%, B 18%"}, {"frequency_cm-1": 202, "symmetry": "Ag", "allowed_in": "Raman", "gruneisen_parameter": 1.3, "slope_cm-1_per_GPa": 1.8, "kinetic_energy_and_motion": "Na 100%"}, {"frequency_cm-1": 205, "symmetry": "B1u", "allowed_in": "infrared", "gruneisen_parameter": 1.66, "slope_cm-1_per_GPa": 2.3, "kinetic_energy_and_motion": "Na 60%, B 40%"}, {"frequency_cm-1": 206, "symmetry": "B2u", "allowed_in": "infrared", "gruneisen_parameter": 1.37, "slope_cm-1_per_GPa": 1.9, "kinetic_energy_and_motion": "Na 81%, B 19%"}, {"frequency_cm-1": 227, "symmetry": "B1u", "allowed_in": "infrared", "gruneisen_parameter": 0.58, "slope_cm-1_per_GPa": 0.9, "kinetic_energy_and_motion": "B 76%, Na 24%"}, {"frequency_cm-1": 235, "symmetry": "B3g", "allowed_in": "Raman", "gruneisen_parameter": 0.29, "slope_cm-1_per_GPa": 0.5, "kinetic_energy_and_motion": "B 83%, Na 17%"}, {"frequency_cm-1": 298, "symmetry": "B1g", "allowed_in": "Raman", "gruneisen_parameter": 0.09, "slope_cm-1_per_GPa": 0.2, "kinetic_energy_and_motion": "B 99%"}, {"frequency_cm-1": 322, "symmetry": "B3u", "allowed_in": "infrared", "gruneisen_parameter": 0.8, "slope_cm-1_per_GPa": 1.7, "kinetic_energy_and_motion": "B 99%"}, {"frequency_cm-1": 371, "symmetry": "B2g", "allowed_in": "Raman", "gruneisen_parameter": 0.56, "slope_cm-1_per_GPa": 1.4, "kinetic_energy_and_motion": "B 100%"}, {"frequency_cm-1": 375, "symmetry": "B3g", "allowed_in": "Raman", "gruneisen_parameter": 0.63, "slope_cm-1_per_GPa": 1.6, "kinetic_energy_and_motion": "B 99%"}, {"frequency_cm-1": 395, "symmetry": "B1g", "allowed_in": "Raman", "gruneisen_parameter": 1.39, "slope_cm-1_per_GPa": 3.7, "kinetic_energy_and_motion": "B 100%"}, {"frequency_cm-1": 403, "symmetry": "B1u", "allowed_in": "infrared", "gruneisen_parameter": 0.5, "slope_cm-1_per_GPa": 1.4, "kinetic_energy_and_motion": "B 100%"}, {"frequency_cm-1": 407, "symmetry": "Ag", "allowed_in": "Raman", "gruneisen_parameter": 1.14, "slope_cm-1_per_GPa": 3.1, "kinetic_energy_and_motion": "B 100%"}, {"frequency_cm-1": 423, "symmetry": "B2u", "allowed_in": "infrared", "gruneisen_parameter": 1.06, "slope_cm-1_per_GPa": 3.0, "kinetic_energy_and_motion": "B 98%"}, {"frequency_cm-1": 438, "symmetry": "Au", "allowed_in": "neither Raman nor infrared", "gruneisen_parameter": 0.74, "slope_cm-1_per_GPa": 2.2, "kinetic_energy_and_motion": "B 100%"}, {"frequency_cm-1": 444, "symmetry": "B3u", "allowed_in": "infrared", "gruneisen_parameter": 0.84, "slope_cm-1_per_GPa": 2.5, "kinetic_energy_and_motion": "B 100%"}, {"frequency_cm-1": 463, "symmetry": "B2g", "allowed_in": "Raman", "gruneisen_parameter": 0.18, "slope_cm-1_per_GPa": 0.6, "kinetic_energy_and_motion": "B 100%"}, {"frequency_cm-1": 478, "symmetry": "B3g", "allowed_in": "Raman", "gruneisen_parameter": 0.13, "slope_cm-1_per_GPa": 0.4, "kinetic_energy_and_motion": "B 100%"}, {"frequency_cm-1": 487, "symmetry": "B1u", "allowed_in": "infrared", "gruneisen_parameter": 0.03, "slope_cm-1_per_GPa": 0.1, "kinetic_energy_and_motion": "B 100%"}, {"frequency_cm-1": 492, "symmetry": "Au", "allowed_in": "neither Raman nor infrared", "gruneisen_parameter": 0.43, "slope_cm-1_per_GPa": 1.4, "kinetic_energy_and_motion": "B 100%"}, {"frequency_cm-1": 494, "symmetry": "B2u", "allowed_in": "infrared", "gruneisen_parameter": 1.19, "slope_cm-1_per_GPa": 4.0, "kinetic_energy_and_motion": "B 100%"}, {"frequency_cm-1": 500, "symmetry": "B3u", "allowed_in": "infrared", "gruneisen_parameter": 1.31, "slope_cm-1_per_GPa": 4.4, "kinetic_energy_and_motion": "B 100%"}, {"frequency_cm-1": 539, "symmetry": "Ag", "allowed_in": "Raman", "gruneisen_parameter": 0.67, "slope_cm-1_per_GPa": 2.4, "kinetic_energy_and_motion": "B 100%"}, {"frequency_cm-1": 559, "symmetry": "B1g", "allowed_in": "Raman", "gruneisen_parameter": -0.02, "slope_cm-1_per_GPa": -0.1, "kinetic_energy_and_motion": "B 100%"}, {"frequency_cm-1": 561, "symmetry": "B3u", "allowed_in": "infrared", "gruneisen_parameter": 0.65, "slope_cm-1_per_GPa": 2.4, "kinetic_energy_and_motion": "B 100%"}, {"frequency_cm-1": 567, "symmetry": "B2u", "allowed_in": "infrared", "gruneisen_parameter": 0.74, "slope_cm-1_per_GPa": 2.8, "kinetic_energy_and_motion": "B 100%"}, {"frequency_cm-1": 590, "symmetry": "Au", "allowed_in": "neither Raman nor infrared", "gruneisen_parameter": 0.45, "slope_cm-1_per_GPa": 1.8, "kinetic_energy_and_motion": "B 100%"}, {"frequency_cm-1": 599, "symmetry": "B2g", "allowed_in": "Raman", "gruneisen_parameter": 0.05, "slope_cm-1_per_GPa": 0.2, "kinetic_energy_and_motion": "B 100%"}, {"frequency_cm-1": 601, "symmetry": "B3g", "allowed_in": "Raman", "gruneisen_parameter": 0.18, "slope_cm-1_per_GPa": 0.7, "kinetic_energy_and_motion": "B 100%"}, {"frequency_cm-1": 627, "symmetry": "Ag", "allowed_in": "Raman", "gruneisen_parameter": 1.08, "slope_cm-1_per_GPa": 4.5, "kinetic_energy_and_motion": "B 100%"}, {"frequency_cm-1": 628, "symmetry": "B3g", "allowed_in": "Raman", "gruneisen_parameter": 0.69, "slope_cm-1_per_GPa": 2.9, "kinetic_energy_and_motion": "B 100%"}, {"frequency_cm-1": 643, "symmetry": "B1g", "allowed_in": "Raman", "gruneisen_parameter": 1.34, "slope_cm-1_per_GPa": 5.8, "kinetic_energy_and_motion": "B 100%; stretches B–B"}, {"frequency_cm-1": 646, "symmetry": "Ag", "allowed_in": "Raman", "gruneisen_parameter": 1.03, "slope_cm-1_per_GPa": 4.5, "kinetic_energy_and_motion": "B 100%"}, {"frequency_cm-1": 654, "symmetry": "B1u", "allowed_in": "infrared", "gruneisen_parameter": 0.75, "slope_cm-1_per_GPa": 3.3, "kinetic_energy_and_motion": "B 100%"}, {"frequency_cm-1": 661, "symmetry": "B2g", "allowed_in": "Raman", "gruneisen_parameter": 0.81, "slope_cm-1_per_GPa": 3.6, "kinetic_energy_and_motion": "B 100%"}, {"frequency_cm-1": 675, "symmetry": "Au", "allowed_in": "neither Raman nor infrared", "gruneisen_parameter": 0.91, "slope_cm-1_per_GPa": 4.1, "kinetic_energy_and_motion": "B 100%; stretches B–B"}, {"frequency_cm-1": 740, "symmetry": "B1g", "allowed_in": "Raman", "gruneisen_parameter": 0.92, "slope_cm-1_per_GPa": 4.6, "kinetic_energy_and_motion": "B 100%"}, {"frequency_cm-1": 742, "symmetry": "B2g", "allowed_in": "Raman", "gruneisen_parameter": 1.01, "slope_cm-1_per_GPa": 5.1, "kinetic_energy_and_motion": "B 100%"}, {"frequency_cm-1": 748, "symmetry": "B1u", "allowed_in": "infrared", "gruneisen_parameter": 0.89, "slope_cm-1_per_GPa": 4.5, "kinetic_energy_and_motion": "B 100%; stretches B–B"}, {"frequency_cm-1": 752, "symmetry": "B2u", "allowed_in": "infrared", "gruneisen_parameter": 1.15, "slope_cm-1_per_GPa": 5.8, "kinetic_energy_and_motion": "B 100%"}, {"frequency_cm-1": 759, "symmetry": "B3g", "allowed_in": "Raman", "gruneisen_parameter": 0.85, "slope_cm-1_per_GPa": 4.3, "kinetic_energy_and_motion": "B 100%"}, {"frequency_cm-1": 762, "symmetry": "B3u", "allowed_in": "infrared", "gruneisen_parameter": 0.98, "slope_cm-1_per_GPa": 5.0, "kinetic_energy_and_motion": "B 100%"}, {"frequency_cm-1": 801, "symmetry": "B3g", "allowed_in": "Raman", "gruneisen_parameter": 0.71, "slope_cm-1_per_GPa": 3.8, "kinetic_energy_and_motion": "B 100%; stretches B–B"}, {"frequency_cm-1": 874, "symmetry": "B2u", "allowed_in": "infrared", "gruneisen_parameter": 0.94, "slope_cm-1_per_GPa": 5.5, "kinetic_energy_and_motion": "B 100%; stretches B–B"}, {"frequency_cm-1": 892, "symmetry": "B3u", "allowed_in": "infrared", "gruneisen_parameter": 0.96, "slope_cm-1_per_GPa": 5.8, "kinetic_energy_and_motion": "B 100%; stretches B–B"}, {"frequency_cm-1": 894, "symmetry": "Ag", "allowed_in": "Raman", "gruneisen_parameter": 0.94, "slope_cm-1_per_GPa": 5.6, "kinetic_energy_and_motion": "B 100%; stretches B–B"}, {"frequency_cm-1": 926, "symmetry": "B1u", "allowed_in": "infrared", "gruneisen_parameter": 0.84, "slope_cm-1_per_GPa": 5.2, "kinetic_energy_and_motion": "B 100%; stretches B–B"}, {"frequency_cm-1": 928, "symmetry": "B1g", "allowed_in": "Raman", "gruneisen_parameter": 0.91, "slope_cm-1_per_GPa": 5.7, "kinetic_energy_and_motion": "B 100%; stretches B–B"}, {"frequency_cm-1": 938, "symmetry": "B2u", "allowed_in": "infrared", "gruneisen_parameter": 0.99, "slope_cm-1_per_GPa": 6.2, "kinetic_energy_and_motion": "B 100%; stretches B–B"}, {"frequency_cm-1": 961, "symmetry": "B2u", "allowed_in": "infrared", "gruneisen_parameter": 0.63, "slope_cm-1_per_GPa": 4.1, "kinetic_energy_and_motion": "B 100%; stretches B–B"}, {"frequency_cm-1": 1005, "symmetry": "Ag", "allowed_in": "Raman", "gruneisen_parameter": 0.89, "slope_cm-1_per_GPa": 6.0, "kinetic_energy_and_motion": "B 100%; stretches B–B"}, {"frequency_cm-1": 1059, "symmetry": "Ag", "allowed_in": "Raman", "gruneisen_parameter": 1.12, "slope_cm-1_per_GPa": 8.0, "kinetic_energy_and_motion": "B 100%; stretches B–B"}, {"frequency_cm-1": 1079, "symmetry": "B2u", "allowed_in": "infrared", "gruneisen_parameter": 1.37, "slope_cm-1_per_GPa": 10.0, "kinetic_energy_and_motion": "B 100%; stretches B–B"}, {"frequency_cm-1": 1094, "symmetry": "Ag", "allowed_in": "Raman", "gruneisen_parameter": 1.38, "slope_cm-1_per_GPa": 10.2, "kinetic_energy_and_motion": "B 100%; stretches B–B"}, {"frequency_cm-1": 1120, "symmetry": "B3u", "allowed_in": "infrared", "gruneisen_parameter": 1.34, "slope_cm-1_per_GPa": 10.1, "kinetic_energy_and_motion": "B 100%; stretches B–B"}, {"frequency_cm-1": 1121, "symmetry": "B1g", "allowed_in": "Raman", "gruneisen_parameter": 1.31, "slope_cm-1_per_GPa": 9.8, "kinetic_energy_and_motion": "B 100%; stretches B–B"}, {"frequency_cm-1": 1123, "symmetry": "B2u", "allowed_in": "infrared", "gruneisen_parameter": 1.42, "slope_cm-1_per_GPa": 10.7, "kinetic_energy_and_motion": "B 100%; stretches B–B"}, {"frequency_cm-1": 1159, "symmetry": "Ag", "allowed_in": "Raman", "gruneisen_parameter": 1.34, "slope_cm-1_per_GPa": 10.4, "kinetic_energy_and_motion": "B 100%; stretches B–B"}, {"frequency_cm-1": 1179, "symmetry": "B3u", "allowed_in": "infrared", "gruneisen_parameter": 1.08, "slope_cm-1_per_GPa": 8.6, "kinetic_energy_and_motion": "B 100%; stretches B–B"}, {"frequency_cm-1": 1180, "symmetry": "B1g", "allowed_in": "Raman", "gruneisen_parameter": 0.99, "slope_cm-1_per_GPa": 7.9, "kinetic_energy_and_motion": "B 100%; stretches B–B"}, {"frequency_cm-1": 1265, "symmetry": "Ag", "allowed_in": "Raman", "gruneisen_parameter": 1.48, "slope_cm-1_per_GPa": 12.6, "kinetic_energy_and_motion": "B 100%; stretches B–B"}], "bulk_modulus_GPa": 149, "percent_change_of_axes_for_1_percent_of_volume": {"a": 0.29, "b": 0.32, "c": 0.39}}, "ground_state": {"method": "r²SCAN", "program": "dft", "energy_above_hull_meV_per_atom": 0, "magnetic_order": "none"}, "notes_on_the_results": {"notes": ["If it's really a metal, free electrons largely hide the infrared lines.", "A separate calculation of its harmonic spectrum, by frozen waves, found no imaginary mode at its own wavevectors."]}, "run_times": {"this_property": ["r²SCAN relaxation in a fixed cell, 6 runs (23 atoms, 432 k-points): from 10 s (2 steps) to 29 s (5 steps) on 16 vCPUs (Intel Xeon), summing to 1.9 min.", "r²SCAN DFPT Γ-point phonons with their ground state, 3 runs (23 atoms, 432 k-points): 10 to 25 min each on 16 vCPUs, summing to 50 min.", "Together these used 14 vCPU-hours."]}}